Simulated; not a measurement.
{"formula": "TaVMn2Fe2Ge2", "space_group": "P-4m2", "property": "optical response and colour of a metal", "method": {"name": "r²SCAN", "program": "dft", "known_error": "In our tests on 21 metals, its reflectance near 633 nm missed the measured one by 4 percentage points in the median, but by 19 to 28 in copper, TiN and AuAl₂, and in an earlier test by 38 in VN."}, "notes": ["The spectrum is that of independent particles, without local fields or spin–orbit coupling. The free electrons' damping isn't calculated, but taken as 0.1 eV. The transitions between bands are smeared by 0.1 eV, and their lifetimes, which would smooth peaks and dips, are left out.", "A reflectance is a flat surface's at normal incidence, and the colour is that of its mirror reflection in daylight. They and ε are means over polarisations. The film is free-standing and has that mean ε, and the sunlight is AM1.5G. The sphere is far smaller than the wavelength, and a value for a range is a mean over photon energy.", "These are the figures of the magnetic order that is given, and can change much with that order. The plasma energy and colour can be far off if the moments are false.", "The lowest plasmon is taken as the first energy at which ε₁ rises through zero with an ε₂ under 2, or under 5 if that zero is sharp. The strongest peak of energy loss can lie far higher. Over 8 eV ε₁ often grazes zero, so the plasmon can be many eV wide, and another zero could have counted. Its energy hasn't been tested against measurement.", "The remaining notes are on the crystal's structure and ground state.", "r²SCAN puts the magnetic metals Cr, Fe and Co too low in energy beside many of their compounds, so one that has been made can seem unstable, most of all where that element is among its competing phases.", "r²SCAN can give a metal moments that are too large, or that the real one lacks, and can choose the wrong order."], "caution": "The crystal's structure or ground state is in some doubt; see the notes after the results.", "values": {"unscreened_plasma_energy_of_free_electrons_eV": 2.44, "least_unscreened_plasma_energy_over_polarisations_eV": 2.22, "polarisation_of_plasmon_and_onset": "along c", "lowest_plasmon_eV": 19.23, "interband_onset_eV": null, "reflectance_percent": {"450 nm": 54, "550 nm": 56, "633 nm": 57, "650 nm": 58}, "permittivity_at_633_nm": {"ε1": 2.1, "ε2": 27}, "interband_ε2": {"0.5 eV": 42, "0.75 eV": 34, "1 eV": 37, "1.25 eV": 35, "1.5 eV": 33, "2 eV": 26, "3 eV": 16, "5 eV": 10}, "colour_CIELAB": {"L*": 80, "a*": 0, "b*": 2, "C*": 2}, "sunlight_absorbed_by_an_opaque_piece_percent": 43, "daylight_through_a_10_nm_film_percent": 18, "width_of_hyperbolic_range_eV": 0.0, "absorption_of_a_small_sphere_in_water_um2_per_um3": {"400 to 700 nm": 12, "700 to 1350 nm": 3.5}, "mean_interband_ε2_from_800_to_2500_nm": 36}, "structure": {"cell": {"a": 3.78, "c": 7.684}, "sites": [["Ta", "1a", 0, 0, 0], ["V", "1c", 0.5, 0.5, 0.5], ["Mn", "2g", 0, 0.5, 0.2602], ["Fe", "2g", 0, 0.5, 0.7416], ["Ge", "1b", 0.5, 0.5, 0], ["Ge", "1d", 0, 0, 0.5]], "relaxed_in": "r²SCAN", "starting_structure": "a calculated one from the Open Quantum Materials Database"}, "ground_state": {"method": "r²SCAN", "program": "dft", "energy_above_hull_meV_per_atom": 141, "magnetic_order": "ferrimagnetic", "kind_of_order_is_decided_in_this_method": false}, "notes_on_the_results": {"notes": ["The free electrons' plasma energy is 2.44 eV (2.2 across c and 2.8 along c). The plasmon is given for light polarised along c, where the crystal conducts best. That polarisation's ε₁ first rises through zero at 0.37 eV, but with an ε₂ of 67 that is too damped to count as a plasmon. The lowest zero that is sharp, or has little loss, is the plasmon at 19.23 eV.", "For light polarised along c, the ε₂ of the transitions between bands is already over 1 at 0.3 eV, the lowest energy that is looked at, so no onset is given. A clear window, in which it stays under 1 just above the plasmon, is looked for only where the plasmon lies under 5 eV.", "At 633 nm, by axis, ε is 5.4 + 24i across c and −4.5 + 32i along c. Depending on the polarisation, it reflects 54% across c and 63% along c, a contrast of 9 points.", "The absorption of a small sphere of it in water has no strong, clear peak between 0.5 and 5 eV, but rises to 51 μm² per μm³ by 5 eV. The sphere's plasmon needs ε₁ near −3.5 and a small ε₂.", "From 1.78 eV to 2.63 eV, ε₁ is negative for one polarisation and positive for another, and that is the widest of several such stretches. But to count as hyperbolic it has to be larger in size than ε₂ in both, and no such range is 0.05 eV wide. Within that stretch it comes nearest at 2.04 eV, where ε is 5.3 + 25i across c and −4.2 + 29i along c.", "The remaining notes are on the crystal's structure and ground state.", "The crystal's relaxation moved far from the starting structure.", "The magnetic order is undecided, since the lowest states are too close to rank with confidence."]}, "run_times": {"this_property": ["r²SCAN single point with independent-particle optics (8 atoms, 784 k-points, 196-point k-mesh for the optics, 129 bands, k·p interpolation between the k-points, spin-polarised): 2.8 min on 4 vCPUs (AMD EPYC)."]}}